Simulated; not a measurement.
{"formula": "FePt8Cu2", "space_group": "C2/m", "property": "magnetic moments under pressure", "method": {"name": "r²SCAN, from cells of slightly less and more volume with the shape and atoms relaxed, at 0 K", "program": "dft", "known_error": "In our tests of r²SCAN on three strongly magnetic metals, the net moment's fall with pressure was within 12% of the measured one in two of them, but three times too small in YFe₂, and in 29 crystals whose d ln m/d ln V was 1 or more, another meta-GGA found no magnetic order in half, and typically differed by a factor of two in the rest."}, "notes": ["The values leave out spin–orbit coupling.", "The remaining notes are on the crystal's structure and ground state.", "r²SCAN puts the magnetic metals Cr, Fe and Co too low in energy beside many of their compounds, so one that has been made can seem unstable, most of all where that element is among its competing phases.", "r²SCAN can give a metal moments that are too large, or that the real one lacks, and can choose the wrong order."], "values": {"log_moment_slope_with_log_volume": 0.52, "hydrostatic_bulk_modulus_GPa": 238}, "structure": {"cell": {"a": 13.874, "b": 3.896, "c": 6.122, "beta": 105.86}, "sites": [["Fe", "2a", 0, 0, 0], ["Pt", "4i", 0.095, 0, 0.4473], ["Pt", "4i", 0.181, 0, 0.9152], ["Pt", "4i", 0.3631, 0, 0.815], ["Pt", "4i", 0.453, 0, 0.2728], ["Cu", "4i", 0.2736, 0, 0.3664]], "relaxed_in": "r²SCAN", "starting_structure": "a calculated one from the Alexandria database"}, "ground_state": {"method": "r²SCAN", "program": "dft", "energy_above_hull_meV_per_atom": 35, "magnetic_order": "antiferromagnetic"}, "notes_on_the_results": {"notes": ["With 2% less and more volume (steps of 0.02 in ln V), and the shape and atoms relaxed, in the same magnetic order, the pressure changes by +5.01 and −4.50 GPa, which is a bulk modulus of 238 GPa. Each 1% of volume changes a by 0.35%, b by 0.31% and c by 0.33%, and the angles too.", "The integral of the spin density's size, which is 0.46 μB per atom, changes by −1.05% when squeezed and by +1.01% when stretched, so d ln m/d ln V is 0.52."]}, "run_times": {"this_property": ["r²SCAN relaxation in a fixed cell, 9 runs (22 atoms, 320 k-points, spin-polarised): from 45 s (1 step) to 6.4 min (3 steps) on 16 vCPUs, summing to 30 min."]}}